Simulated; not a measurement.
{"series": "Exchange of X in WX6 with H2, in the gas", "what_changes": "the ligand X", "about": "These values are gathered from the members' own records, and the series may have further members that aren't given here. A pair of members is compared in the methods that have both. The methods disagree on it if two put it in opposite orders, each by more than any stated margin, and it's otherwise too close to tell if one is within that margin. Signs are counted likewise. A percentage is null where the mean size is within the margin. Agreement between methods doesn't show that they're right.", "quantities": [{"quantity": "the reaction's enthalpy at 298 K, in kJ/mol", "methods_and_checks": ["Single points, in Gaussian bases, on PBE0-D3(BJ) structures, with shared vibrational and spin–orbit terms. CCSD(T) is in a triple-zeta basis, with MP2's correction to quadruple zeta. A member may never have been made. The check that follows covers only the members that are marked as within it. On 30 measured exchange enthalpies (nearly all the mean, per ligand, of replacing all of a centre's halides, methyls or hydrides with HF or water), ωB97M-V is off by a mean of 5 kJ/mol (11%), and passes the marks that were set beforehand."], "members": [{"member": "WF6 (X = F)", "ωB97M-V": 152.3, "PBE0-D3(BJ)": 145.7, "r²SCAN-D4": 171.5, "ωB97M(2)": 157.8, "CCSD(T)": 159.5}, {"member": "WCl6 (X = Cl)", "ωB97M-V": 54.2, "PBE0-D3(BJ)": 70.2, "r²SCAN-D4": 93.6, "ωB97M(2)": 68.2, "CCSD(T)": 64.6}, {"member": "WBr6 (X = Br)", "ωB97M-V": 28.4, "PBE0-D3(BJ)": 53.4, "r²SCAN-D4": 74.9, "ωB97M(2)": 53.1, "CCSD(T)": 46.5}], "agreement": {"margin": 4.0, "all methods": {"on_each_member's_sign": {"agree": 3, "disagree": 0}, "on_each_pair's_order": {"agree": 3, "disagree": 0}}, "PBE0-D3(BJ) against ωB97M-V": {"on_each_member's_sign": {"agree": 3, "disagree": 0}, "on_each_pair's_order": {"agree": 3, "disagree": 0}, "mean_difference": 11.5, "mean_absolute_difference_as_percent_of_the_mean_size": 20.3, "mean_absolute_difference_in_changes_between_members_as_percent_of_their_mean_size": 25.5}, "r²SCAN-D4 against ωB97M-V": {"on_each_member's_sign": {"agree": 3, "disagree": 0}, "on_each_pair's_order": {"agree": 3, "disagree": 0}, "mean_difference": 35.0, "mean_absolute_difference_as_percent_of_the_mean_size": 44.7, "mean_absolute_difference_in_changes_between_members_as_percent_of_their_mean_size": 22.0}, "ωB97M(2) against ωB97M-V": {"on_each_member's_sign": {"agree": 3, "disagree": 0}, "on_each_pair's_order": {"agree": 3, "disagree": 0}, "mean_difference": 14.7, "mean_absolute_difference_as_percent_of_the_mean_size": 18.8, "mean_absolute_difference_in_changes_between_members_as_percent_of_their_mean_size": 15.5}, "CCSD(T) against ωB97M-V": {"on_each_member's_sign": {"agree": 3, "disagree": 0}, "on_each_pair's_order": {"agree": 3, "disagree": 0}, "mean_difference": 11.9, "mean_absolute_difference_as_percent_of_the_mean_size": 15.2, "mean_absolute_difference_in_changes_between_members_as_percent_of_their_mean_size": 8.8}}}, {"quantity": "the saddle point's enthalpy over the separate reactants at 298 K, in kJ/mol", "methods_and_checks": ["Single points, in Gaussian bases, on PBE0-D3(BJ) structures, with shared vibrational and spin–orbit terms. CCSD(T) is in a triple-zeta basis, with MP2's correction to quadruple zeta. A member may never have been made. The check that follows covers only the members that are marked as within it. A check on 9 measured activation energies (of β-hydride elimination from alkyls of B, Al and Ga, and of the decay of SiH4, Si2H6 and GeH4) missed its marks, as only 5 gave a saddle in PBE0. With ωB97M-V added for such saddles, 9 of the same cases give one, and ωB97M-V is off by a mean of 10 kJ/mol (6.3%), and most on Si2H6, whose saddle lies under its products. Its changes between like molecules are 83% off, and too few are clear for a verdict. Any complex of the two reactants isn't calculated here. Where a Lewis acid meets a base such as NH3 or H2O, the barrier from their complex can be higher by 100 kJ/mol or more."], "members": [{"member": "WF6 (X = F)", "ωB97M-V": 186.6, "PBE0-D3(BJ)": 174.9, "r²SCAN-D4": 177.2, "ωB97M(2)": 188.6, "CCSD(T)": 196.8}, {"member": "WCl6 (X = Cl)", "ωB97M-V": 122.7, "PBE0-D3(BJ)": 120.1, "r²SCAN-D4": 134.4, "ωB97M(2)": 123.7, "CCSD(T)": 124.2}, {"member": "WBr6 (X = Br)", "note": "PBE0-D3(BJ) gave no saddle here that could be followed down to both sides, so for this barrier the structures and vibrations of the saddle and the reactants are ωB97M-V's.", "ωB97M-V": 85.0, "PBE0-D3(BJ)": 87.3, "r²SCAN-D4": 104.9, "ωB97M(2)": 89.5, "CCSD(T)": 88.8}], "agreement": {"margin": 4.0, "all methods": {"on_each_member's_sign": {"agree": 3, "disagree": 0}, "on_each_pair's_order": {"agree": 3, "disagree": 0}}, "PBE0-D3(BJ) against ωB97M-V": {"on_each_member's_sign": {"agree": 3, "disagree": 0}, "on_each_pair's_order": {"agree": 3, "disagree": 0}, "mean_difference": -4.0, "mean_absolute_difference_as_percent_of_the_mean_size": 4.2, "mean_absolute_difference_in_changes_between_members_as_percent_of_their_mean_size": 13.8}, "r²SCAN-D4 against ωB97M-V": {"on_each_member's_sign": {"agree": 3, "disagree": 0}, "on_each_pair's_order": {"agree": 3, "disagree": 0}, "mean_difference": 7.4, "mean_absolute_difference_as_percent_of_the_mean_size": 10.4, "mean_absolute_difference_in_changes_between_members_as_percent_of_their_mean_size": 28.8}, "ωB97M(2) against ωB97M-V": {"on_each_member's_sign": {"agree": 3, "disagree": 0}, "on_each_pair's_order": {"agree": 3, "disagree": 0}, "mean_difference": 2.5, "mean_absolute_difference_as_percent_of_the_mean_size": 1.9, "mean_absolute_difference_in_changes_between_members_as_percent_of_their_mean_size": 3.4}, "CCSD(T) against ωB97M-V": {"on_each_member's_sign": {"agree": 3, "disagree": 0}, "on_each_pair's_order": {"agree": 3, "disagree": 0}, "mean_difference": 5.17, "mean_absolute_difference_as_percent_of_the_mean_size": 3.9, "mean_absolute_difference_in_changes_between_members_as_percent_of_their_mean_size": 8.6}}}]}